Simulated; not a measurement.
{"formula": "C12H10ClFN2O2", "space_group": "P-1", "property": "refractive index and optical absorption", "method": {"name": "r²SCAN+rVV10 by independent particles, moved to HSE06's gap, without excitons, local fields, phonons or spin–orbit coupling", "program": "dft", "known_error": "In our tests on three crystals of molecules or rare-gas atoms the refractive index was 6 to 9% too high, partly because their relaxed cells are denser than the measured ones."}, "notes": ["Local fields, which are strong in a molecule or a molecular ion, would lower the index most along its bonds, and can halve the birefringence, though they hardly changed a carbonate's.", "The onsets rest on HSE06's gap, which is too narrow in such crystals, and leave out excitons, which lower a real edge and so take back much of that error, or reverse it. In our two tests, that gap lay 0.3 and 0.4 eV above the measured edge of absorption.", "Coordinates of k are in the reciprocal axes of the conventional cell.", "The remaining notes are on the crystal's structure and ground state.", "In a crystal of molecules, the gap in r²SCAN+rVV10 was typically 35 to 45% narrower than by G₀W₀ in our tests."], "structure": {"cell": {"a": 6.659, "b": 7.843, "c": 11.68, "alpha": 83.31, "beta": 83.21, "gamma": 68.18}, "sites": [["C", "2i", -0.001, 0.2333, 0.4791], ["C", "2i", 0.0048, 0.3589, 0.3862], ["C", "2i", 0.1742, 0.1635, 0.5457], ["C", "2i", 0.1844, 0.4126, 0.3607], ["C", "2i", 0.2429, 0.7346, 0.9095], ["C", "2i", 0.2486, 0.9104, 0.8968], ["C", "2i", 0.2549, 0.6448, 0.0193], ["C", "2i", 0.2741, 0.9106, 0.0897], ["C", "2i", 0.2758, 0.731, 0.1128], ["C", "2i", 0.3153, 0.6258, 0.2283], ["C", "2i", 0.3529, 0.215, 0.5239], ["C", "2i", 0.3589, 0.3402, 0.4304], ["H", "2i", 0.0425, 0.575, 0.2169], ["H", "2i", 0.1326, 0.5813, 0.666], ["H", "2i", 0.1396, 0.8083, 0.4993], ["H", "2i", 0.2215, 0.236, 0.9152], ["H", "2i", 0.228, 0.6695, 0.836], ["H", "2i", 0.2406, 0.9869, 0.813], ["H", "2i", 0.2502, 0.5072, 0.0321], ["H", "2i", 0.3218, 0.3365, 0.8123], ["H", "2i", 0.4837, 0.1605, 0.5806], ["H", "2i", 0.4954, 0.3847, 0.4128], ["O", "2i", 0.1896, 0.3482, 0.8627], ["O", "2i", 0.4711, 0.6163, 0.2804], ["N", "2i", 0.1766, 0.5383, 0.2639], ["N", "2i", 0.2602, 0.9985, 0.9858], ["Cl", "2i", 0.275, 0.0371, 0.202], ["F", "2i", 0.1689, 0.0403, 0.6365]], "relaxed_in": "r²SCAN+rVV10", "starting_structure": "a measured one from the Crystallography Open Database"}, "values": {"refractive_index_at_long_wavelengths": 1.79, "electronic_permittivity": 3.19, "refractive_index_at_589_nm": 1.84, "refractive_index_at_589_nm_by_polarisation": {"at 55° from a": 1.62, "at 39° from a": 1.85, "at 48° from c": 2.03}, "birefringence_at_long_wavelengths": 0.347, "birefringence_at_589_nm": 0.406, "abbe_number": 18, "onset_of_direct_absorption_at_1_per_μm_eV": 3.92, "onset_above_band_gap_eV": 0.08, "onset_of_direct_absorption_at_10_per_μm_eV": 3.95, "direct_absorption_at_589_nm_per_μm": 0, "efficiency_of_an_ideal_solar_cell_0.5_μm_thick_by_direct_absorption_percent": 0.1}, "ground_state": {"method": "r²SCAN+rVV10", "program": "dft", "energy_above_hull_meV_per_atom": 279, "magnetic_order": "none"}, "notes_on_the_results": {"notes": ["Every transition is moved up by 0.81 eV, which makes the least direct gap 3.92 eV, as in HSE06. The band gap in HSE06 is 3.84 eV, and without phonons nothing is absorbed between the two.", "The transition across r²SCAN+rVV10's least direct gap, at a point near k = (−0.03, 0.17, 0.12), is weak: its Kane energy 2|p|²/m is 0.20 eV, as a mean over polarisations. The first transition at that point whose mean Kane energy is 1 eV or more lies 1.48 eV higher. But absorption is strong just above that gap, so the transition across the least direct gap doesn't describe the edge.", "Some polarisation reaches 1 per μm at 3.92 eV, and at 4.04 eV all of them do, a spread of 0.12 eV. The first polarisation lies at 43° from c and the last at 48° from a, 87° apart.", "Up to 11 eV, the mean ε₂, smoothed by 0.1 eV, has peaks of 2.4 at 4.1 eV, 4.8 at 5.4 eV and 3.7 at 6.3 eV.", "The remaining notes are on the crystal's structure and ground state.", "Its volume ends 6% smaller than in the measured structure from which it began. The calculation leaves out thermal and zero-point expansion."]}, "run_times": {"this_property": ["HSE06 single point with band energies (56 atoms, 12 k-points, bands at 7 k-points): 20 s on 16 vCPUs (AMD EPYC).", "r²SCAN+rVV10 single point with independent-particle optics (56 atoms, 40 k-points, 20-point k-mesh for the optics, 230 bands, k·p interpolation between the k-points): 31 s on 16 vCPUs (AMD EPYC).", "r²SCAN+rVV10 single point with independent-particle optics (56 atoms, 40 k-points, 1 k-point for the optics, 79 empty bands): 27 s on 16 vCPUs (AMD EPYC).", "Together these used 21 vCPU-minutes."]}}